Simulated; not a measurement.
{"formula": "Ag4Mn3O8", "space_group": "R32", "property": "effective masses", "method": {"name": "r²SCAN+U without spin–orbit coupling or phonons, as the bare bands' conductivity masses, averaged over each edge's carriers at 300 K", "program": "The DFT code and BoltzTraP2 26.3.1"}, "notes": ["A carrier's mass is the harmonic mean over directions.", "The distance to the next band is the least at one k-point, among the states within 0.1 eV of the edge.", "A density-of-states mass is that of one band with both spins which would hold as many carriers.", "The moments are held in their order, which a real crystal may have lost at 300 K. Another order, even of nearly the same energy, can halve or double a heavy mass.", "These masses can depend strongly on the U, and with the same U two codes differed by a quarter in one of our tests. Real carriers in such a crystal may hop as small polarons, which are left out.", "Coordinates of k are in the reciprocal axes of the conventional cell.", "The remaining notes are on the crystal's structure and ground state.", "In our tests on oxides, the gap in r²SCAN with a U missed measured ones by 0.5 eV on average, and was about as often too wide as too narrow.", "r²SCAN+U can choose the wrong magnetic order, or give one to a crystal that really has none."], "caution": "Some of these results are doubtful; see the notes after them.", "values": {"electron_mass_mₑ": 1.1, "electron_masses_by_direction_mₑ": {"in the ab plane": 1.1, "along c": 0.99}, "electron_density_of_states_mass_mₑ": 0.89, "effective_density_of_conduction_states_at_300_K_per_cm3": 2.1e+19, "conduction_bottom_at": "near k = (0.01, 0.01, 0.22)", "distance_to_the_next_conduction_band_of_its_spin_eV": 0.0, "distance_to_the_conduction_bottom_of_the_other_spin_eV": 0.79, "hole_mass_mₑ": 3.8, "hole_masses_by_direction_mₑ": {"in the ab plane": 4.5, "along c": 2.9}, "hole_density_of_states_mass_mₑ": 2.6, "effective_density_of_valence_states_at_300_K_per_cm3": 1.1e+20, "valence_top_at": "near k = (0.01, 0.01, 0.22)", "distance_to_the_next_valence_band_of_its_spin_eV": 0.0, "distance_to_the_valence_top_of_the_other_spin_eV": 0.29}, "structure": {"cell": {"a": 12.653, "c": 15.279}, "sites": [["Ag", "3a", 0, 0, 0], ["Ag", "9e", 0.337, 0, 0.5], ["Ag", "18f", 0.0377, 0.1549, 0.5964], ["Ag", "18f", 0.0661, 0.5253, 0.6439], ["Mn", "9d", 0.5402, 0, 0], ["Mn", "9e", 0.7054, 0, 0.5], ["Mn", "18f", 0.0548, 0.9027, 0.1946], ["O", "6c", 0, 0, 0.2623], ["O", "18f", 0.0143, 0.7574, 0.7456], ["O", "18f", 0.0506, 0.5607, 0.7823], ["O", "18f", 0.0507, 0.8359, 0.4209], ["O", "18f", 0.0507, 0.1428, 0.8654], ["O", "18f", 0.0589, 0.2455, 0.272]], "relaxed_in": "r²SCAN+U (U = 1.7 eV on Mn)", "starting_structure": "a calculated one from the Materials Project"}, "ground_state": {"method": "r²SCAN+U", "program": "dft", "energy_above_hull_meV_per_atom": 0, "magnetic_order": "ferromagnetic"}, "notes_on_the_results": {"notes": ["The gap of these bands, 1.03 eV, is well under HSE06's, 2.03, but HSE06 can overstate the gaps of such compounds, so either may be the nearer."], "on_the_method": {"known_error": "We have no test on magnets or on bands as narrow as its holes', whose masses depend strongly on the functional and the U, and whose real carriers often hop as small polarons."}}, "run_times": {"this_property": ["r²SCAN+U single point with band energies, 12 runs (60 atoms, 80 k-points, spin-polarised): from 77 s (bands at 1 k-point) to 9.7 min (bands at 108 k-points) on 16 vCPUs (AMD EPYC), summing to 68 min.", "BoltzTraP2, band interpolation and Boltzmann transport (60 atoms, 18 bands, 326 irreducible k-points): 11 s on 4 vCPUs (AMD EPYC).", "Together these used 18 vCPU-hours."]}}